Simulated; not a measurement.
{"formula": "Cs2EuBr4", "space_group": "I4/mmm", "property": "magnetic ordering temperature, exchange couplings and magnons", "method": {"name": "r²SCAN+U (U = 5.4 eV on Eu) linear response, with a classical Monte Carlo", "program": "The DFT code and UppASD 6.0.2", "known_error": "It gave 0.5 to 2.9 times the measured one, and came within a quarter for none."}, "notes": ["These values belong to the calculated collinear order, which may well not be the real one, and another order would have others.", "The spins are turned slightly, with all the electrons free to relax, and the energy is mapped on E = −Σ J e·e over pairs of unit vectors, so a positive J favours parallel spins.", "The model leaves out anisotropy, which can hold a collinear order against a small gain.", "The Curie–Weiss temperature is much rougher than an ordering temperature, and can have the wrong sign where couplings compete.", "A coupling's neighbours are the number of such pairs that an atom of its first site has, on average.", "With the same couplings, quantum spins S would have mean-field and Curie–Weiss temperatures (S + 1)/S times as large as these classical ones.", "The model leaves out the spins' dipolar energy, which matters where they order at a few kelvin.", "With a U the couplings and magnons may still be too strong. Classical spins order too low, which can hide that in the temperature.", "The remaining notes are on the crystal's structure and ground state.", "r²SCAN can make the volume of a compound of divalent Eu 5% too small.", "r²SCAN puts europium's filled 4f states too high, so the real gap may be much wider than r²SCAN's.", "r²SCAN+rVV10 can choose the wrong magnetic order, or give one to a crystal that really has none."], "caution": "Some of these results are doubtful; see the notes after them.", "structure": {"cell": {"a": 5.814, "c": 18.002}, "sites": [["Cs", "4e", 0, 0, 0.3604], ["Eu", "2a", 0, 0, 0], ["Br", "4c", 0, 0.5, 0], ["Br", "4e", 0, 0, 0.1652]], "relaxed_in": "r²SCAN+rVV10", "starting_structure": "a calculated one, made by putting other elements into a structure from the Materials Project or the Crystallography Open Database and relaxing it with the learned potential PET-OMat"}, "values": {"curie_temperature_K": null, "mean_field_temperature_K": null, "curie_weiss_temperature_K": -6.5, "model_keeps_the_order": false, "magnon_bandwidth_meV": null, "mean_spins_with_what_they_induce_μB": {"Eu": 7.0}, "chief_couplings": [{"pair": "Eu–Eu", "distance_Å": 5.81, "neighbours": 4, "J_meV": -0.42}]}, "ground_state": {"method": "r²SCAN+rVV10", "program": "dft", "energy_above_hull_meV_per_atom": 41, "magnetic_order": "ferromagnetic", "kind_of_order_is_decided_in_this_method": false}, "notes_on_the_results": {"notes": ["Europium's couplings are weak, so they can be sensitive to the PAW data, to the U, and to the orbitals on which that acts, which here are orthogonalised pseudo-atomic ones.", "In this calculation it is an insulator.", "All of one atom's couplings add up to: Eu −1.68 meV. The model fades them out between 7 and 14 Å, and each sum is of the faded ones, though the chief couplings are given whole.", "Cooled in UppASD, the model ends in a spiral or canted state, 1.7 meV per spin below this order. In that state the Eu–Eu pairs at 5.81 Å that are parallel in this order have a mean cosine of −1.00, and the Eu–Eu pairs at 9.90 Å that are parallel in this order have a mean cosine of 0.00.", "In a classical Monte Carlo (UppASD) the cooled state orders at 2.7 K, against 6.5 K in mean field. Since that state isn't the collinear order that was calculated, neither of its temperatures is given as a value. Couplings from small turns may not hold so far from the calculated order, so they suggest only that turning some spins would lower it. In one direction its order has next to no stiffness, since its layers or chains are hardly coupled or since couplings cancel, and a lone layer or chain of such spins never quite orders. So the Monte Carlo's figure is only an estimate: the temperature at which the order spreads across the finite sample that was simulated, or across one of its layers. Whether and where the real crystal orders would depend on its anisotropy and on quantum fluctuations, which are left out.", "The response is on a k-mesh of 75 points, with a smearing of 0.05 eV.", "The remaining notes are on the crystal's structure and ground state.", "The magnetic order is undecided, since the lowest states are too close to rank with confidence."]}, "run_times": {"this_property": ["r²SCAN+U single point (7 atoms, 75 k-points, spin-polarised, light settings): 11 s on 4 vCPUs (Intel Xeon).", "r²SCAN+U single point with exchange couplings (7 atoms, 75 k-points, spin-polarised): 3.9 min on 4 vCPUs (Intel Xeon).", "UppASD, classical Heisenberg Monte Carlo temperature scan with the model's ground state (1 spin and 22 couplings per cell, supercells of some thousands of spins): 3.6 min on 2 vCPUs (AMD EPYC).", "Together these used 24 vCPU-minutes."]}}